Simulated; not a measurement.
{"formula": "La2Rh4SbAs3", "space_group": "P-4m2", "property": "orbital make-up of the electronic states", "method": {"name": "r²SCAN, with Löwdin's projections of the states", "program": "our DFT code", "known_error": "In our tests on 61 crystals, our DFT code and VASP agreed within 0.05 eV on a centre and 1 point on a share nine times in ten, but another choice of orbitals often changes a share by 10 to 60% of itself, and typically moves a centre by 0.1 eV, or by 0.3 for an early metal's d and 0.7 for a metal's p."}, "notes": ["Our DFT code projects the states on free atoms' orbitals, made orthogonal by Löwdin's method, and our own script averages over energy, so counts and shares are approximate.", "A shell's centre is the mean energy of the middle 80% of its filled states, over all its element's atoms, and its marks are the means around their 10% and 90% points. Its count includes its share of the bonds, so a formally empty shell has one too.", "Energies are from the Fermi level, and states are counted down to −12 eV, or −17 for La 5d, Sb 5s, Sb 5p, As 4s and As 4p. A shell may have gaps between its marks, so its centre is a mean and needn't be a level. Weight in a distant band can pull a mark far out, and the centre too.", "Densities of states are of both spins, and are converged to about 5%, except beside narrow peaks and in dips. Those at the Fermi level are averaged over about 0.1 eV, so beside a steep edge they take in its tail.", "The rest of the states lies in shells that aren't named, such as most elements' outer s, or in no orbital, as between the atoms. Most metals' empty p shells aren't projected on, so their neighbours' counts and shares take in part of that weight.", "The d shell of La is wide enough to take in part of the neighbours' states, so its weight in the filled states and at the Fermi level can be too high.", "The f shell of La is empty in the free atom, so its count is mixed in from other states, and its weight in the filled states and at the Fermi level depends much on the projection.", "These states are calculated without spin–orbit coupling, which would split Sb 5p.", "The remaining notes are on the crystal's structure and ground state.", "The magnetic orders were compared without spin–orbit coupling, which is strong on Rh, and can change which is lowest."], "caution": "The crystal's structure or ground state is in some doubt; see the notes after the results.", "values": {"filled_shells": {"La 5d": {"electrons_per_atom": 2.2, "centre_eV": -2.68, "lower_mark_eV": null, "upper_mark_eV": -0.4}, "La 4f": {"electrons_per_atom": 0.2, "centre_eV": -1.94, "lower_mark_eV": -5.0, "upper_mark_eV": -0.2}, "Rh 4d": {"electrons_per_atom": 8.4, "centre_eV": -2.82, "lower_mark_eV": -5.0, "upper_mark_eV": -1.1}, "Sb 5s": {"electrons_per_atom": 1.5, "centre_eV": -10.19, "lower_mark_eV": -12.0, "upper_mark_eV": -4.3}, "Sb 5p": {"electrons_per_atom": 3.1, "centre_eV": -4.12, "lower_mark_eV": -7.0, "upper_mark_eV": -0.9}, "As 4s": {"electrons_per_atom": 1.6, "centre_eV": -11.84, "lower_mark_eV": -12.5, "upper_mark_eV": -7.0}, "As 4p": {"electrons_per_atom": 3.4, "centre_eV": -4.2, "lower_mark_eV": -5.9, "upper_mark_eV": -1.0}}, "states_at_the_fermi_level_per_eV_per_atom": 0.53, "mean_states_per_eV_per_atom_in_ranges_from_the_fermi_level": {"−1.5 to 0 eV": 0.63, "−0.3 to 0 eV": 0.59, "0 to 0.3 eV": 0.56, "0 to 1.5 eV": 0.45}, "shares_at_the_fermi_level_percent": {"Rh 4d": 42, "La 5d": 21, "As 4p": 20, "Sb 5p": 5, "La 4f": 4, "As 4s": 2, "Sb 5s": 1, "the rest": 6}, "states_at_the_fermi_level_per_eV_per_atom_of_its_element": {"La 5d": 0.56, "La 4f": 0.11, "Rh 4d": 0.56, "Sb 5s": 0.05, "Sb 5p": 0.25, "As 4s": 0.039, "As 4p": 0.35}}, "structure": {"cell": {"a": 4.37, "c": 10.169}, "sites": [["La", "2g", 0, 0.5, 0.2433], ["Rh", "1a", 0, 0, 0], ["Rh", "1b", 0.5, 0.5, 0], ["Rh", "2g", 0, 0.5, 0.6304], ["Sb", "1c", 0.5, 0.5, 0.5], ["As", "1d", 0, 0, 0.5], ["As", "2g", 0, 0.5, 0.8707]], "relaxed_in": "r²SCAN", "starting_structure": "a calculated one from the Alexandria database"}, "ground_state": {"method": "r²SCAN", "program": "our DFT code", "energy_above_hull_meV_per_atom": 62, "magnetic_order": "ferromagnetic", "kind_of_order_is_decided_in_this_method": false}, "notes_on_the_results": {"notes": ["Part of La 5d lies far down, among the s bands, which pull its lower mark down to −8.3 eV, so that isn't given as a value.", "Within 1.5 eV of the Fermi level the density of states, per eV and atom and averaged over about 0.1 eV, is highest (0.86) at the lower end of that range. Within 1.5 eV of the Fermi level it is lowest (0.32) at +1.25 eV.", "The remaining notes are on the crystal's structure and ground state.", "The magnetic order is undecided, since the lowest states are too close to rank with confidence. DFT often gives a metal weak moments that the real one lacks, so this one's may not be real."]}, "run_times": {"this_property": ["Our DFT code, r²SCAN single point with density of states (10 atoms, 256 k-points, 1,575-point k-mesh for the density of states, spin-polarised): 67 s on 16 vCPUs (AMD EPYC)."]}}